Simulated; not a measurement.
{"formula": "Cs2Pb2USe6", "space_group": "C2/m", "property": "orbital make-up of the electronic states", "method": {"name": "r²SCAN+rVV10, with Löwdin's projections of the states", "program": "our DFT code", "known_error": "In our tests on 61 crystals, our DFT code and VASP agreed within 0.05 eV on a centre and 1 point on a share nine times in ten, but another choice of orbitals often changes a share by 10 to 60% of itself, and typically moves a centre by 0.1 eV, or by 0.3 for an early metal's d and 0.7 for a metal's p."}, "notes": ["Our DFT code projects the states on free atoms' orbitals, made orthogonal by Löwdin's method, and our own script averages over energy, so counts and shares are approximate.", "A shell's centre is the mean energy of the middle 80% of its filled states, over all its element's atoms, and its marks are the means around their 10% and 90% points. Its count includes its share of the bonds, so a formally empty shell has one too.", "Energies are from the valence-band top, and states are counted down to −12 eV, or −17 for Cs 5p, Pb 6s, Pb 6p, U 6d and Se 4p. A shell may have gaps between its marks, so its centre is a mean and needn't be a level. Weight in a distant band can pull a mark far out, and the centre too.", "In reality the 5f states of U are much changed by spin–orbit coupling and by correlation, which are left out, so their figures are only a rough guide.", "The shares of the highest filled and the lowest empty state are means over any states that are degenerate with them. Those within 0.3 eV can differ, since a flatter band nearby can outweigh that state.", "The rest of the states lies in shells that aren't named, such as most elements' outer s, or in no orbital, as between the atoms. Most metals' empty p shells aren't projected on, so their neighbours' counts and shares take in part of that weight.", "The empty d shell of Cs isn't projected on, so the other atoms' shares take in part of that weight.", "The d shell of U is wide enough to take in part of the neighbours' states, so its weight in the filled states can be too high.", "These states are calculated without spin–orbit coupling, which would split Cs 5p, Pb 6p and Se 4p.", "The remaining notes are on the crystal's structure and ground state.", "Without spin–orbit coupling, the gap in r²SCAN+rVV10 of a compound of Pb, Bi or Po can be far wider than the real one, as it is in PbTe and Bi₂Te₃.", "With spin–orbit coupling a gap in r²SCAN+rVV10 is usually too narrow, so it needn't be nearer the real one than the gap without."], "structure": {"cell": {"a": 7.457, "b": 12.813, "c": 8.729, "beta": 108.13}, "sites": [["Cs", "4g", 0, 0.1781, 0], ["Pb", "4h", 0, 0.3315, 0.5], ["U", "2c", 0, 0, 0.5], ["Se", "4i", 0.2284, 0, 0.314], ["Se", "8j", 0.2189, 0.1486, 0.6886]], "relaxed_in": "r²SCAN+rVV10", "starting_structure": "a calculated one from the Alexandria database"}, "values": {"filled_shells": {"Cs 5p": {"electrons_per_atom": 6.0, "centre_eV": -8.27, "lower_mark_eV": -8.6, "upper_mark_eV": -8.1}, "Pb 6s": {"electrons_per_atom": 1.9, "centre_eV": -6.63, "lower_mark_eV": -8.9, "upper_mark_eV": -0.7}, "Pb 6p": {"electrons_per_atom": 1.6, "centre_eV": null, "lower_mark_eV": null, "upper_mark_eV": -1.3}, "U 6d": {"electrons_per_atom": 2.9, "centre_eV": null, "lower_mark_eV": null, "upper_mark_eV": -0.9}, "U 5f": {"electrons_per_atom": 2.8, "centre_eV": -0.96, "lower_mark_eV": -1.8, "upper_mark_eV": -0.2}, "Se 4p": {"electrons_per_atom": 4.5, "centre_eV": -1.61, "lower_mark_eV": -3.3, "upper_mark_eV": -0.5}}, "shares_within_0.3_eV_of_the_valence_band_top_percent": {"Se 4p": 56, "U 5f": 26, "Pb 6s": 14, "U 6d": 2, "Pb 6p": 1, "the rest": 2}, "shares_within_0.3_eV_of_the_conduction_band_bottom_percent": {"U 5f": 95, "Se 4p": 2, "Pb 6p": 2, "the rest": 1}, "shares_of_the_highest_filled_state_percent": {"Se 4p": 49, "U 5f": 38, "Pb 6s": 13, "the rest": 1}, "shares_of_the_lowest_empty_state_percent": {"U 5f": 99}}, "ground_state": {"method": "r²SCAN+rVV10", "program": "our DFT code", "energy_above_hull_meV_per_atom": 22, "magnetic_order": "none"}, "notes_on_the_results": {"notes": ["Part of Pb 6p lies far down, among the s bands, which pull its lower mark down to −11.5 eV, and can pull its centre too, which comes out at −3.31 eV, so neither is given as a value.", "Part of U 6d lies far down, among the s bands, which pull its lower mark down to −12.0 eV, and can pull its centre too, which comes out at −3.90 eV, so neither is given as a value.", "The highest energy at which Cs 5p holds most of the states is −8.00 eV, and the next band begins 0.45 eV above that."]}, "run_times": {"this_property": ["Our DFT code, r²SCAN+rVV10 single point with density of states (11 atoms, 100 k-points, 567-point k-mesh for the density of states): 2.1 min on 16 vCPUs (Intel Xeon)."]}}